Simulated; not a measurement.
{"formula": "Ca3AuAl3Sn2", "space_group": "P-62m", "property": "relaxed structure and formation energy", "method": {"name": "r²SCAN", "program": "our DFT code", "known_error": "On alloys and other crystals with few anions or none in our tests, it missed measured formation enthalpies by 0.05 eV per atom and volumes by 1.5% on average. Its competing phases and elements may have used any of our builds. Put on one zero, their energies agreed within 0.13 meV per atom in nine of ten, but about one magnetic run in fifty ended in another state."}, "notes": ["A learned potential took the relaxation's first steps, and DFT finished it. No distortion of lower symmetry was looked for, except any that an order of spins or orbitals brings, so the crystal may be unstable against one.", "The values with spin–orbit coupling rest on a further run, with no atom moved. All the others leave it out. In our tests on six compounds, our DFT code and VASP differed by 0.01 eV per atom on average in the coupling's effect on the formation energy.", "The hull is built from a list of measured and predicted phases of these elements, in the same method. Most of those were relaxed by a learned potential and then loosely by DFT, which in a few left the potential's cell as it was.", "In our tests the cohesive energies of 22 transition metals missed by 0.4 eV per atom on average, and a compound carries its elements' errors in proportion.", "The states at the Fermi level are averaged over about 0.1 eV.", "The formation energy is relative to fcc Ca, fcc Au, fcc Al and grey Sn.", "Our list of phases has no other structure of this formula, so none was compared.", "r²SCAN puts grey tin, the reference for Sn, about 0.1 eV per atom too far below white tin, the metal (against the real difference in Mehl et al., arXiv:2010.07168). So a metal's formation energy can be about 0.1 eV too high for each Sn atom, as our fit to measured intermetallics also finds, with a wide scatter. That changes its energy above the hull only where elemental Sn is a competing phase."], "values": {"formation_energy_eV_per_atom": -0.618, "energy_above_hull_meV_per_atom": 16, "cohesive_energy_eV_per_atom": 3.61, "band_gap_eV": 0.0, "states_at_fermi_level_per_eV_per_atom": 0.17, "unenhanced_sommerfeld_coefficient_mJ_per_K2_per_mol_of_atoms": 0.4, "density_g_per_cm3": 5.09, "volume_Å3_per_atom": 23.03, "magnetic_order": "none", "formation_energy_with_spin_orbit_eV_per_atom": -0.628, "band_gap_with_spin_orbit_eV": 0.0, "states_at_fermi_level_with_spin_orbit_per_eV_per_atom": 0.17, "dimensions_of_bonding": 3, "is_polar": false, "nearest_neighbours_Å": {"Au–Al": 2.79, "Al–Sn": 2.91, "Ca–Au": 3.02}, "neighbours": {"Ca": "1 Au at 3.02 Å, 4 Sn at 3.14 Å, 6 Al (4 at 3.45 and 2 at 3.46 Å) and 4 Ca at 3.81 Å", "Au": "6 Al at 2.79 Å and 3 Ca at 3.02 Å", "Al": "2 Au at 2.79 Å, 2 Al at 2.85 Å, 2 Sn at 2.91 Å and 6 Ca (4 at 3.45 and 2 at 3.46 Å)", "Sn": "3 Al at 2.91 Å and 6 Ca at 3.14 Å"}, "lowest_mixture_of_other_formulas": [{"formula": "CaAuAl3", "space_group": "I4mm", "share_of_atoms": 0.556, "formation_energy_eV_per_atom": -0.54, "structure_is_from": "the Materials Project"}, {"formula": "CaSn", "space_group": "Cmcm", "share_of_atoms": 0.444, "formation_energy_eV_per_atom": -0.75, "structure_is_from": "the Materials Project"}], "energy_above_that_mixture_meV_per_atom": 16}, "structure": {"cell": {"a": 7.298, "c": 4.494}, "sites": [["Ca", "3f", 0.4145, 0, 0], ["Au", "1a", 0, 0, 0], ["Al", "3g", 0.7744, 0, 0.5], ["Sn", "2d", "1/3", "2/3", 0.5]], "relaxed_in": "r²SCAN", "before_relaxation": {"source": "a calculated one from the Alexandria database", "space_group": "P-62m", "cell": {"a": 7.335, "c": 4.512}, "sites": [["Ca", "3f", 0.415, 0, 0], ["Au", "1a", 0, 0, 0], ["Al", "3g", 0.7736, 0, 0.5], ["Sn", "2d", "1/3", "2/3", 0.5]]}}, "notes_on_the_results": {"notes": ["No moments survive from a start with parallel spins.", "Its electrons could fill whole bands, but these overlap the next by at least 0.71 eV."]}, "run_times": {"relaxation_and_ground_state": ["The learned potential PET-MAD, first guess at the structure, which DFT may not use (9 atoms): 18 s on 4 vCPUs (AMD EPYC).", "Our DFT code, r²SCAN single point, 4 runs (9 atoms): from 10 s (200 k-points, light settings) to 20 s (539 k-points) on 4 vCPUs (AMD EPYC), summing to 62 s.", "Our DFT code, r²SCAN relaxation (9 atoms, 225 k-points, 4 steps): 17 s on 4 vCPUs (AMD EPYC).", "Our DFT code, r²SCAN single point with band energies, 2 runs (9 atoms, 324 k-points): 12 s (bands at 116 k-points) and 12 s (bands at 307 k-points) on 16 vCPUs (AMD EPYC).", "Our DFT code, r²SCAN single point with band energies, 2 runs (9 atoms, 324 k-points): 17 s (bands at 12 k-points) and 18 s (bands at 30 k-points) on 4 vCPUs (AMD EPYC).", "Our DFT code, r²SCAN single point with density of states (9 atoms, 112 k-points, 896-point k-mesh for the density of states): 21 s on 4 vCPUs (AMD EPYC).", "Our DFT code, r²SCAN+SOC single point with density of states (9 atoms, 112 k-points, 896-point k-mesh for the density of states): 21 s on 16 vCPUs (AMD EPYC).", "Together these used 22 vCPU-minutes."]}}